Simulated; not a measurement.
{"formula": "MoTe2Se2Br", "space_group": "P-1", "property": "relaxed structure and formation energy", "method": {"name": "r²SCAN+rVV10", "program": "dft", "known_error": "On layered crystals in our tests, it missed measured formation enthalpies by 0.08 eV per atom and volumes by 1.9% on average. Its competing phases and elements may have used any of our builds. Put on one zero, their energies agreed within 0.13 meV per atom in nine of ten, but about one magnetic run in fifty ended in another state."}, "notes": ["The values with spin–orbit coupling rest on a further run, with no atom moved. All the others leave it out.", "The hull is built from a list of measured and predicted phases of these elements, in the same method. Most of those were relaxed by a learned potential and then loosely by DFT, which in a few left the potential's cell as it was.", "In our tests the cohesive energies of 22 transition metals missed by 0.4 eV per atom on average, and a compound carries its elements' errors in proportion.", "A label such as Te1 counts that element's sites, in the structure's order.", "Our list of phases has no other structure of this formula, so none was compared.", "Without spin–orbit coupling, a narrow gap in r²SCAN+rVV10 of a compound of Sb, Te, Hg or Tl can be too wide as well as too narrow."], "structure": {"cell": {"a": 6.559, "b": 7.429, "c": 7.896, "alpha": 110.62, "beta": 103.23, "gamma": 101.33}, "sites": [["Mo", "2i", 0.2204, -0.0003, 0.4994], ["Te", "2i", 0.1258, 0.344, 0.6759], ["Te", "2i", 0.3877, 0.8747, 0.1899], ["Se", "2i", 0.0253, 0.8669, 0.6976], ["Se", "2i", 0.4652, 0.7687, 0.5618], ["Br", "2i", 0.2499, 0.4015, 0.0696]], "relaxed_in": "r²SCAN+rVV10", "before_relaxation": {"source": "a calculated one from the Open Quantum Materials Database", "space_group": "P-1", "cell": {"a": 6.598, "b": 7.911, "c": 8.38, "alpha": 114.87, "beta": 104.7, "gamma": 98.45}, "sites": [["Mo", "2i", 0.2201, 0, 0.4995], ["Te", "2i", 0.1283, 0.33, 0.7172], ["Te", "2i", 0.3874, 0.9073, 0.1983], ["Se", "2i", 0.0246, 0.8472, 0.6575], ["Se", "2i", 0.4631, 0.7627, 0.5165], ["Br", "2i", 0.2593, 0.3796, 0.0875]]}}, "values": {"formation_energy_eV_per_atom": -0.423, "energy_above_hull_meV_per_atom": 45, "cohesive_energy_eV_per_atom": 3.41, "band_gap_eV": 1.17, "gap_is_direct": false, "least_direct_gap_eV": 1.29, "density_g_per_cm3": 5.86, "volume_Å3_per_atom": 27.83, "magnetic_order": "none", "formation_energy_with_spin_orbit_eV_per_atom": -0.418, "band_gap_with_spin_orbit_eV": 1.15, "least_direct_gap_with_spin_orbit_eV": 1.27, "dimensions_of_bonding": 2, "is_polar": false, "nearest_neighbours_Å": {"Te–Se": 2.5, "Mo–Se": 2.56, "Te–Br": 2.88}, "neighbours": {"Mo": "4 Se (2 at 2.56 and 2 at 2.66 Å), 4 Te (2 at 2.72 and 2 at 2.84 Å) and 1 Mo at 2.89 Å", "Te1": "1 Se at 2.63 Å, 2 Mo at 2.72 Å and 1 Br at 2.88 Å", "Te2": "1 Se at 2.50 Å, 2 Mo at 2.84 Å and 1 Br at 3.18 Å", "Se1": "2 Mo at 2.56 Å and 1 Te at 2.63 Å", "Se2": "1 Te at 2.50 Å and 2 Mo at 2.66 Å", "Br": "2 Te at 2.88 and 3.18 Å (88° apart)"}, "lowest_mixture_of_other_formulas": [{"formula": "Te2Br", "space_group": "Pnma", "share_of_atoms": 0.5, "formation_energy_eV_per_atom": -0.183, "structure_is_from": "the Materials Project"}, {"formula": "MoSe2", "space_group": "R3m", "share_of_atoms": 0.5, "formation_energy_eV_per_atom": -0.754, "structure_is_from": "the Materials Project"}], "energy_above_that_mixture_meV_per_atom": 45}, "notes_on_the_results": {"notes": ["DFT reaches this structure both by itself and after a learned potential has taken the relaxation's first steps. No distortion of lower symmetry was looked for, except any that an order of spins or orbitals brings, so the crystal may be unstable against one.", "Through its 4 Se, Mo shares edges with 2 Mo. That count leaves out Te and Br.", "The strongest bonds, judged by their lengths, form layers, and the shortest contact between those is Se–Br at 3.65 Å.", "The formation energy is relative to bcc Mo, trigonal Te, trigonal Se and solid Br₂.", "No moments survive from a start with parallel spins.", "The band gap is indirect, from the zone-boundary point k = (0, 0.5, −0.5) to a point near k = (−0.4, 0.59, 0.11). The least direct gap lies at the zone-boundary point k = (0, 0.5, −0.5). Here k is in the reciprocal axes of the conventional cell."]}, "run_times": {"relaxation_and_ground_state": ["The learned potential PET-MAD, first guess at the structure, which DFT may not use (12 atoms): 9 s on 4 vCPUs (Intel Xeon).", "r²SCAN+rVV10 single point, 2 runs (12 atoms, 36 k-points, spin-polarised): 15 to 17 s each on 16 vCPUs (Intel Xeon).", "r²SCAN+rVV10 single point (12 atoms, 3×3×3 k-mesh): 20 s on 4 vCPUs (Intel Xeon).", "r²SCAN+rVV10 relaxation, 4 runs (12 atoms): from 10 s (3×3×3 k-mesh, 6 steps) to 20 s (36 k-points, 10 steps) on 16 vCPUs (Intel Xeon), summing to 60 s.", "r²SCAN+rVV10 single point with band energies, 3 runs (12 atoms, 36 k-points): from 10 s (bands at 52 k-points) to 11 s (bands at 45 k-points) on 16 vCPUs (Intel Xeon), summing to 32 s.", "r²SCAN+rVV10+SOC single point with band energies (12 atoms, 3×3×3 k-mesh, bands at 14 k-points): 26 s on 16 vCPUs (Intel Xeon).", "Together these used 42 vCPU-minutes."]}}